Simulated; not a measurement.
{"formula": "Y2In2SeS3", "space_group": "P3m1", "property": "large polarons", "method": {"name": "r²SCAN+rVV10, by Fröhlich's model and Feynman's solution of it, from the band masses, the Born charges and the vibrations at Γ, with the response to a field in r²SCAN", "program": "dft", "known_error": "In our tests on six simple semiconductors and halides, the electrons' coupling lay within 20% of the value that follows from measurements in five (listed by Devreese, arXiv:cond-mat/0004497) and was half of it in CuCl (whose measured phonon we took from memory), and holes, edges of d or f bands and compounds of Pb, Bi or Po weren't tested."}, "notes": ["Spin–orbit coupling is left out. Where an edge is made of the levels of In or Se, other than s levels, it can change that carrier's mass severalfold, and the other values change with the mass.", "Masses are in electron masses, at the polar phonons' energy from each band edge, and α is the Fröhlich coupling. The model leaves out short-range forces, which can trap a carrier whatever its α.", "Here k is in the reciprocal vectors of the cell that is given."], "caution": "Some of these results are doubtful; see the notes after them.", "values": {"electron_frohlich_coupling": 1.55, "electron_polaron_binding_meV": 39, "electron_polaron_mass_m_e": 0.59, "hole_frohlich_coupling": 1.33, "hole_polaron_binding_meV": 33, "hole_polaron_mass_m_e": 0.39, "mean_longitudinal_polar_phonon_meV": 24}, "structure": {"cell": {"a": 3.983, "c": 15.096}, "sites": [["Y", "1a", 0, 0, 0], ["Y", "1a", 0, 0, 0.4925], ["In", "1b", "1/3", "2/3", 0.2438], ["In", "1c", "2/3", "1/3", 0.7508], ["Se", "1b", "1/3", "2/3", 0.6049], ["S", "1b", "1/3", "2/3", 0.9022], ["S", "1c", "2/3", "1/3", 0.1015], ["S", "1c", "2/3", "1/3", 0.3953]], "relaxed_in": "r²SCAN+rVV10", "starting_structure": "a calculated one from the Open Quantum Materials Database"}, "ground_state": {"method": "r²SCAN+rVV10", "program": "dft", "energy_above_hull_meV_per_atom": 87, "magnetic_order": "none"}, "notes_on_the_results": {"notes": ["ε∞ is 7.92 and ε₀ is 33.6, and 1/ε∞ − 1/ε₀, as a mean over directions, is 0.0952. The longitudinal polar modes that screen most lie between 10 and 37 meV. One mean stands for them only roughly.", "Electrons, at K: the conductivity mass is 0.44, and α uses ⟨√m⟩² = 0.44. Summed over the polar modes, α is 1.55, and with a mean phonon of 24 meV the length √(ħ/2mω) is 18.8 Å. The polaron is bound by 38.6 meV, and its mass is 0.59. Another valley at a point near k = (0.45, 0.09, 0), 0.14 eV further from the gap, is left out.", "Holes, at Γ: the conductivity mass is 0.30, and α uses ⟨√m⟩² = 0.33. Summed over the polar modes, α is 1.33, and with a mean phonon of 24 meV the length √(ħ/2mω) is 21.9 Å. The polaron is bound by 33.0 meV, and its mass is 0.39. With the band's anisotropy, the coupling is taken to add to the polaron's mass as α = 1.51 would in a round band. By direction and band, the masses run from about 0.16 to 0.50 or more, so one mass stands for them only roughly.", "With so narrow a calculated gap, ε∞ and a light band's mass can be far off, and the polarons' values with them.", "The remaining notes are on the crystal's structure and ground state.", "At its size, the gap in r²SCAN+rVV10 is typically 20 to 40% too narrow, by our tests, and can be under half the real one."]}, "run_times": {"this_property": ["r²SCAN+rVV10 finite-difference Γ-point phonons with their ground state (8 atoms, 98 k-points): 62 s on 16 vCPUs (Intel Xeon).", "r²SCAN DFPT permittivity and Born charges with their ground state (8 atoms, 98 k-points, further k-points of its own for the field's response): 33 s on 16 vCPUs (Intel Xeon).", "r²SCAN+rVV10 single point with band energies, 5 runs (8 atoms, 72 k-points): from 10 s (bands at 12 k-points) to 22 s (bands at 70 k-points) on 4 vCPUs (Intel Xeon), summing to 77 s.", "Together these used 30 vCPU-minutes."]}}